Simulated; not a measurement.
{"title": "The resistivity that dilute Re adds to Cu", "method": "Plane-wave PAW DFT in our DFT code, at 570 eV with a Fermi–Dirac smearing of 0.1 eV. In a small cell of 64 sites, r²SCAN relaxed each defect from one or more shaken starts with no symmetry, and the lowest end was searched for lower electronic and magnetic states in each functional but LAK, which is run without spin, and only where r²SCAN finds no moment. A moment that gains under 0.01 eV is dropped. That form, and up to two within 0.2 eV of it, were then relaxed with their symmetry held in a large cell of 216 sites at the crystal's own lattice, which chose between them. The resistivity is that of a lone defect in the infinite metal, to all orders in the large cell's self-consistent potential (on 4×4×4 k-points), and is averaged over its equivalent sites and orientations. One at.% is one defect for each 100 of the crystal's atoms. PBEsol, RPBE and LAK take the same structure, scaled to their own volume of the crystal. It's the cold, dilute limit, with no phonons, clusters or Kondo effect, and with no spin–orbit coupling unless that is named.", "our tests": "In our r²SCAN tests on about ten symmetric defects in six good metals, a denser mesh or a smearing of 0.04 eV changed the resistivity by at most 2%, and a cell of half the size by at most 4% (or 5% for one very weak scatterer). On 28 impurities' places, about twice as many fresh starts of the same kinds found nothing lower by more than about 0.01 eV, but other kinds of start often did. The functionals' spread is no bound on the error. Where H, B, C, N, O, F, P, S, Cl or Ar stands for a host atom, it was also searched from farther off that site. That found a lower form or pair at about one site in five, as their records say. Other guests had that search only in a few roomy hosts. About 600 of the searched sites also had a wider search in VASP, which led to a still lower form or pair at about 4% of them, so some of the rest probably have one too.", "lab check": "This method passed its lab check on elemental metals. The main method differed from the measured residual resistivities of 67 solutes and vacancies, in 12 elemental metals, by 30% on average, where our limit for passing is 35%. The 6 vacancies were off by a factor of 1.6 on average (5 too high), and the 12 solutes in cobalt by a factor of 1.6 on average (11 too low). The worst was a magnetic solute, too low by a factor of 4.9 in r²SCAN, but within a quarter in three other functionals. The main method differed from 6 less certain values, among them Ru's only two, by a factor of 2.3 on average. We found no measurement for Rh, Ir or a compound.", "host": {"formula": "Cu", "structure": "fcc", "space group": "Fm-3m (225)", "a, b and c in r²SCAN, Å": [3.576, 3.576, 3.576]}, "defects": [{"defect": "Re on the Cu site", "the added resistivity in the dilute limit, in µΩ·cm per at.%, as a mean over directions": {"r²SCAN": 16.5, "PBEsol": 16.5, "RPBE": 16.9, "LAK": 16.7}, "the methods' range, as % of their mean": 2, "that resistivity from the small cell, in r²SCAN": {"relaxed": 16.5, "with the host's atoms left on their sites": 16.6, "relaxed, with spin–orbit coupling": 16.0}, "the relaxed defect, in r²SCAN": {"nearest atoms' distances from it, Å (and those of their sites in the perfect crystal)": ["12 Cu at 2.56 (2.53)"], "largest move of a host atom, Å": 0.03, "swelling of the crystal at a fixed number of sites, Å³, from the stress": 4.5, "Bader charge, e": 0.0}, "search": {"starts": 1}}], "series": ["The resistivity of Re in place of an atom in conductors for wiring", "The resistivity of foreign atoms on the Cu site of Cu"], "structures, in r²SCAN": {"crystal": {"primitive vectors, Å": [[0.0, 1.7879, 1.7879], [1.7879, 0.0, 1.7879], [1.7879, 1.7879, 0.0]], "atoms, Å": ["Cu 0 0 0"], "supercell, in primitive vectors": [[6, 0, 0], [0, 6, 0], [0, 0, 6]]}, "Re on the Cu site": {"place in the crystal, Å": [0.0, 0.0, 0.0], "nearest atoms, from there": ["Re 0 0 0", "Cu 1.809 1.809 0", "Cu -1.809 -1.809 0", "Cu 1.809 0 1.809", "Cu 0 -1.809 1.809", "Cu -1.809 0 -1.809", "Cu 0 1.809 -1.809", "Cu 0 1.809 1.809", "Cu -1.809 0 1.809", "Cu -1.809 1.809 0", "Cu 0 -1.809 -1.809", "Cu 1.809 0 -1.809", "Cu 1.809 -1.809 0", "Cu 0 0 3.582", "Cu 0 3.582 0", "Cu -3.582 0 0", "Cu 3.582 0 0", "Cu 0 -3.582 0", "Cu 0 0 -3.582"]}}, "run_times": ["r²SCAN relaxation of the perfect crystal in our DFT code (1 atoms): 4 s on 8 vCPUs (AMD EPYC).", "r²SCAN relaxations from several starts, without symmetry, in our DFT code (64 atoms): 670 s on 16 vCPUs (AMD EPYC).", "r²SCAN search for lower electronic states in our DFT code (64 atoms): 334 s on 16 vCPUs (AMD EPYC).", "PBEsol stresses of the perfect crystal, for its volume, in our DFT code (1 atoms): 5 s on 8 vCPUs (AMD EPYC).", "PBEsol search for lower electronic states in our DFT code (64 atoms): 175 s on 16 vCPUs (AMD EPYC).", "RPBE stresses of the perfect crystal, for its volume, in our DFT code (1 atoms): 6 s on 8 vCPUs (AMD EPYC).", "RPBE search for lower electronic states in our DFT code (64 atoms): 152 s on 16 vCPUs (AMD EPYC).", "r²SCAN relaxation in our DFT code (216 atoms): 81 s on 16 vCPUs (AMD EPYC).", "r²SCAN residual resistivity in our DFT code, 3 runs (64 to 216 atoms): 36 to 327 s each on 16 vCPUs (AMD EPYC).", "PBEsol residual resistivity in our DFT code (216 atoms): 248 s on 16 vCPUs (AMD EPYC).", "RPBE residual resistivity in our DFT code (216 atoms): 249 s on 16 vCPUs (AMD EPYC).", "LAK stresses of the perfect crystal, for its volume, in our DFT code (1 atoms): 6 s on 8 vCPUs (AMD EPYC).", "LAK residual resistivity in our DFT code (216 atoms): 410 s on 16 vCPUs (AMD EPYC).", "r²SCAN+SOC residual resistivity in our DFT code (64 atoms): 213 s on 16 vCPUs (AMD EPYC).", "r²SCAN single point on the perfect supercell in our DFT code, 2 runs (64 to 216 atoms): 12 to 35 s each on 16 vCPUs (AMD EPYC).", "PBEsol single point on the perfect supercell in our DFT code (216 atoms): 30 s on 16 vCPUs (AMD EPYC).", "RPBE single point on the perfect supercell in our DFT code (216 atoms): 32 s on 16 vCPUs (AMD EPYC).", "r²SCAN stresses of the perfect crystal, for its volume, in our DFT code (1 atoms): 7 s on 8 vCPUs (AMD EPYC)."]}